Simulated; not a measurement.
{"formula": "Pd2HfSn", "space_group": "Fm-3m", "property": "shifts of the vibrations at Γ with pressure", "method": {"name": "harmonic modes at Γ, from force constants by perturbation theory in r²SCAN, in cells with 2% less and more volume, with the shape and atoms relaxed", "program": "The DFT code, with our own scripts for the modes and their slopes", "known_error": "In our only test on a metal, Sb, the slope was nearly twice the measured one, while in 14 insulators without moments, half of 62 measured slopes, all under 10 cm⁻¹ per GPa, were met within 0.4."}, "notes": ["A Grüneisen parameter is −d ln ν/d ln V, and a slope is that times the frequency over the bulk modulus, both at zero pressure and 0 K.", "In our tests, two codes' Grüneisen parameters differed by up to 0.15 for lines above 170 cm⁻¹, and mostly by up to 0.4 for those from 90 to 150, and none under 90 was compared. For a line near 90 cm⁻¹ that pressure softens fast, they were −5.9 and −4.4.", "In our tests on 20 non-magnetic metals in r²SCAN, 1.5 times the k-points along each axis changed the highest line's Grüneisen parameter by 3% or less in 18, and by 10 and 14% in the other two.", "The k-points can move a metal's low modes far: in our tests a denser mesh raised one by half in one metal, and made a large imaginary one real in another.", "The values leave out spin–orbit coupling."], "caution": "Some of these results are doubtful; see the notes after them.", "structure": {"cell": {"a": 6.56}, "sites": [["Pd", "8c", 0.25, 0.25, 0.25], ["Hf", "4a", 0, 0, 0], ["Sn", "4b", 0.5, 0.5, 0.5]], "relaxed_in": "r²SCAN", "starting_structure": "a calculated one from the Materials Cloud three-dimensional crystals database, as copied in the data set Massive Atomic Diversity"}, "values": {"highest_mode_slope_cm-1_per_GPa": 2.1, "highest_mode_gruneisen_parameter": 2.3, "least_gruneisen_parameter_of_modes_from_50_cm-1": 2.3, "modes": [{"frequency_cm-1": 91, "symmetry": "T2g", "allowed_in": "Raman", "gruneisen_parameter": 3.8, "slope_cm-1_per_GPa": 2.1, "kinetic_energy_and_motion": "Pd 100%"}, {"frequency_cm-1": 118, "symmetry": "T1u", "allowed_in": "infrared", "gruneisen_parameter": 3.3, "slope_cm-1_per_GPa": 2.4, "kinetic_energy_and_motion": "Hf 50%, Pd 49%"}, {"frequency_cm-1": 145, "symmetry": "T1u", "allowed_in": "infrared", "gruneisen_parameter": 2.3, "slope_cm-1_per_GPa": 2.1, "kinetic_energy_and_motion": "Sn 76%"}], "bulk_modulus_GPa": 163}, "ground_state": {"method": "r²SCAN", "program": "dft", "energy_above_hull_meV_per_atom": 59, "magnetic_order": "none"}, "notes_on_the_results": {"notes": ["If it's really a metal, free electrons largely hide the infrared lines.", "Its harmonic spectrum, by frozen waves, has a mode of 24i cm⁻¹ at X, so the crystal may distort at 0 K, and all of this is for the undistorted structure."]}, "run_times": {"this_property": ["r²SCAN relaxation in a fixed cell, 3 runs (4 atoms, 14×14×14 k-mesh, 1 step): 12 to 13 s each on 4 vCPUs (AMD EPYC), summing to 38 s.", "r²SCAN DFPT Γ-point phonons with their ground state, 3 runs (4 atoms, 14×14×14 k-mesh): 2.6 to 4.0 min each on 16 vCPUs (AMD EPYC), summing to 9.5 min.", "Together these used 2.6 vCPU-hours."]}}